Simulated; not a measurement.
{"formula": "Ti5NbC4", "space_group": "C2/m", "property": "relaxed structure and formation energy", "method": {"name": "r²SCAN", "program": "dft", "known_error": "On alloys and other crystals with few anions or none in our tests, it missed measured formation enthalpies by 0.05 eV per atom and volumes by 1.5% on average. Its competing phases and elements may have used any of our builds. Put on one zero, their energies agreed within 0.13 meV per atom in nine of ten, but about one magnetic run in fifty ended in another state."}, "notes": ["A learned potential took the relaxation's first steps, and DFT finished it. No distortion of lower symmetry was looked for, except any that an order of spins or orbitals brings, so the crystal may be unstable against one.", "The hull is built from a list of measured and predicted phases of these elements, in the same method. Most of those were relaxed by a learned potential and then loosely by DFT, which in a few left the potential's cell as it was.", "In our tests the cohesive energies of 22 transition metals missed by 0.4 eV per atom on average, and a compound carries its elements' errors in proportion.", "The states at the Fermi level are averaged over about 0.1 eV.", "A label such as Ti1 counts that element's sites, in the structure's order.", "The formation energy is relative to ω-Ti (lower in r²SCAN than its usual form), bcc Nb and graphite.", "Our list of phases has no other structure of this formula, so none was compared."], "caution": "Some of these results are doubtful; see the notes after them.", "structure": {"cell": {"a": 13.296, "b": 3.105, "c": 6.167, "beta": 104.83}, "sites": [["Ti", "2a", 0, 0, 0], ["Ti", "4i", 0.3331, 0, 0.1782], ["Ti", "4i", 0.335, 0, 0.6469], ["Nb", "2c", 0, 0, 0.5], ["C", "4i", 0.1723, 0, 0.5949], ["C", "4i", 0.4966, 0, 0.2393]], "relaxed_in": "r²SCAN", "before_relaxation": {"source": "a calculated one from the Alexandria database", "space_group": "C2/m", "cell": {"a": 13.366, "b": 3.118, "c": 6.169, "beta": 104.78}, "sites": [["Ti", "2a", 0, 0, 0], ["Ti", "4i", 0.3341, 0, 0.1769], ["Ti", "4i", 0.3349, 0, 0.6463], ["Nb", "2c", 0, 0, 0.5], ["C", "4i", 0.1727, 0, 0.5967], ["C", "4i", 0.4971, 0, 0.2386]]}}, "values": {"formation_energy_eV_per_atom": -0.797, "energy_above_hull_meV_per_atom": 75, "cohesive_energy_eV_per_atom": 6.83, "band_gap_eV": 0.0, "states_at_fermi_level_per_eV_per_atom": 0.58, "unenhanced_sommerfeld_coefficient_mJ_per_K2_per_mol_of_atoms": 1.36, "density_g_per_cm3": 5.13, "volume_Å3_per_atom": 12.31, "magnetic_order": "ferromagnetic", "kind_of_order_is_decided_in_this_method": false, "net_moment_μB_per_formula_unit": 0.63, "dimensions_of_bonding": 3, "is_polar": false, "nearest_neighbours_Å": {"Ti–C": 2.1, "Nb–C": 2.21}, "neighbours": {"Ti1": "4 C at 2.15 Å, 2 Nb at 3.08 Å and 10 Ti (4 at 3.09, 2 at 3.11 and 4 at 3.13 Å)", "Ti2": "3 C (2 at 2.10 and 1 at 2.11 Å), 10 Ti at 2.88 to 3.28 Å and 2 Nb at 3.00 Å", "Ti3": "4 C (1 at 2.10, 2 at 2.14 and 1 at 2.17 Å), 10 Ti at 2.88 to 3.28 Å and 2 Nb at 3.01 Å", "Nb": "6 C (2 at 2.21 and 4 at 2.23 Å), 10 Ti (4 at 3.00, 4 at 3.01 and 2 at 3.08 Å) and 2 Nb at 3.11 Å [NbC₆ octahedron]", "C1": "5 Ti (3 at 2.10 and 2 at 2.14 Å) and 1 Nb at 2.21 Å", "C2": "4 Ti (1 at 2.11, 2 at 2.15 and 1 at 2.17 Å) and 2 Nb at 2.23 Å"}, "lowest_mixture_of_other_formulas": [{"formula": "Ti6C5", "space_group": "C2/m", "share_of_atoms": 0.733, "formation_energy_eV_per_atom": -0.984, "structure_is_from": "Alexandria"}, {"formula": "Ti3C2", "space_group": "Fddd", "share_of_atoms": 0.167, "formation_energy_eV_per_atom": -0.903, "structure_is_from": "Alexandria"}, {"formula": "Nb", "share_of_atoms": 0.1}], "energy_above_that_mixture_meV_per_atom": 75}, "notes_on_the_results": {"notes": ["Through its 4 C, Ti1 shares edges with 2 Ti and 2 Nb, and corners with 8 Ti (Ti–C–Ti 91 to 95°) and 4 Nb. Through its 3 C, Ti2 shares edges with 1 Ti and 2 Nb, and corners with 9 Ti (Ti–C–Ti 95 to 176°). Through its 4 C, Ti3 shares edges with 3 Ti and 2 Nb, and corners with 9 Ti (Ti–C–Ti 91 to 176°) and 1 Nb. Through its 6 C, Nb shares edges with 10 Ti and 2 Nb, and corners with 6 Ti.", "The magnetic order is undecided, since the lowest states are too close to rank with confidence. DFT often gives a metal weak moments that the real one lacks, so this one's may not be real."]}, "run_times": {"relaxation_and_ground_state": ["The learned potential PET-MAD, first guess at the structure, which DFT may not use (10 atoms): 11 s on 4 vCPUs (AMD EPYC).", "r²SCAN single point, 6 runs (10 atoms): from 10 s (288 k-points, light settings) to 59 s (756 k-points, spin-polarised) on 4 vCPUs, summing to 2.4 min.", "r²SCAN single point, 6 runs (spin-polarised, light settings): from 6 s (10 atoms, 288 k-points) to 16 s (20 atoms, 144 k-points) on 16 vCPUs (AMD EPYC), summing to 62 s.", "r²SCAN relaxation, 2 runs (10 atoms): 29 s (288 k-points, spin-polarised, 5 steps) and 43 s (756 k-points, 4 steps) on 4 vCPUs.", "r²SCAN single point with band energies (10 atoms, 756 k-points, bands at 477 k-points, spin-polarised): 98 s on 4 vCPUs (Intel Xeon 6975P-C).", "Together these used 38 vCPU-minutes."]}}